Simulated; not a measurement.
{"material": "amorphous Be₀.₉La₀.₁O₁.₀₅ on GaN", "family": "amorphous insulators on GaN and silicon carbide", "design": {"channel": "GaN", "host": "Be", "guest": "La", "share": 0.1, "nitrogen": 0}, "what": "one periodic stack of amorphous Be₀.₉La₀.₁O₁.₀₅ and GaN(0001), with two interfaces", "formula": "Be68Ga120La8H18N120O89", "method": "Quenched from the melt with the learned potential PET-MAD, and partly relaxed in r²SCAN with the channel's inner planes held. The barriers use this stack's line-up, HSE06 edges for the channel, and dielectric-dependent PBE0 edges for the vibrating glass. The channel is two mirrored halves, whose backs are capped with hydrogen and face each other across a gap.", "check_against_measurements": {"summary": "Barriers for holes were compared with 18 photoemission values from three groups, mostly of simple oxides on GaN. A change of insulator within one group's values was 0.63 eV off, against 1.03 eV for predicting no change, but among the metal oxides alone it was hardly better than predicting no change. Barriers for electrons failed the same check (1.6 eV off, no better than no change), and oxynitrides, the interface's own dipole and the other properties are unchecked.", "properties": {"barrier for holes": {"bar": "missed, with an error in a change of 0.63 eV, where 0.5 was allowed and predicting no change gives 1.03", "least_change_taken_as_resolved": "0.65 eV"}}, "failed": {"barrier for electrons": "an error in a change of 1.63 eV, against a bar of 0.50 and 1.60 for predicting no change"}}, "known_limit": "Against 12 measured cases on GaN and SiC, ten of this method's conduction edges were within about 0.8 eV, as often high as low. MgO's was about 3 eV too low, and that of an oxide of Al and Ti 1.5 eV too high. So a change in the barrier for electrons between insulators was no better than predicting none.", "caveats": ["By our own rule, a cell is partly crystallised if its cations' strongest Bragg peak is over half a perfect crystal's. Glassy ones have 0.15 to 0.4 of it, and some lie between.", "The hybrid's gaps of these glasses can miss those of real films by about 2 eV either way. Silica's is 9.9 eV against a measured 8.9 (Afanas'ev and Stesmans, 2000), and MgO's barriers on GaN are 2.3 eV for holes and 0.1 for electrons, against a measured 1.2 and 2.8 (Supardan and colleagues, 2019)."], "quench_ps": 13.8, "partly_crystallised": false, "strongest_bragg_peak_of_the_cations": 0.255, "barriers_ev": {"electrons": 3.025, "holes": 1.322}, "r2scan_gap_at_one_k_point_ev": 2.112, "largest_force_left_ev_angstrom": 0.062, "structure_from_learned_potential": {"lattice_angstrom": [[9.567, 5.524, 0.0], [-9.567, 5.524, 0.0], [0.0, 0.0, 46.429]], "sites_fractional": [["Ga", 0.9995, 0.5028, 0.6059], ["Ga", 0.1659, 0.83, 0.6043], ["Ga", 0.0029, 0.9977, 0.6013], ["Ga", 0.165, 0.3278, 0.6014], ["Ga", 0.3268, 0.6545, 0.6022], ["Ga", 0.329, 0.1602, 0.6074], ["Ga", 0.503, 0.5, 0.6037], ["Ga", 0.6641, 0.8402, 0.6034], ["Ga", 0.4948, 0.9985, 0.603], ["Ga", 0.6676, 0.3292, 0.6061], ["Ga", 0.8319, 0.6744, 0.6051], ["Ga", 0.8413, 0.165, 0.6069], ["N", 0.1642, 0.6633, 0.59], ["N", 0.3298, 0.9994, 0.59], ["N", 0.1694, 0.1639, 0.5893], ["N", 0.3346, 0.493, 0.5885], ["N", 0.4909, 0.8281, 0.5903], ["N", 0.4987, 0.328, 0.5925], ["N", 0.6647, 0.6709, 0.5908], ["N", 0.8366, 0.0007, 0.5896], ["N", 0.6711, 0.163, 0.5918], ["N", 0.8294, 0.5024, 0.5923], ["N", 0.0002, 0.8289, 0.5896], ["N", 0.9994, 0.3355, 0.5913], ["Ga", 0.1659, 0.6662, 0.5483], ["Ga", 0.3323, 0.0003, 0.5484], ["Ga", 0.1681, 0.1662, 0.5479], ["Ga", 0.3339, 0.4992, 0.5474], ["Ga", 0.4986, 0.8326, 0.5482], ["Ga", 0.4992, 0.3315, 0.5495], ["Ga", 0.6665, 0.6673, 0.5485], ["Ga", 0.8338, 0.0009, 0.5481], ["Ga", 0.6681, 0.1664, 0.5492], ["Ga", 0.8327, 0.5004, 0.5494], ["Ga", 0.0001, 0.8322, 0.548], ["Ga", 0.9992, 0.3337, 0.5488], ["N", 0.0, 0.5, 0.5346], ["N", 0.1667, 0.8333, 0.5346], ["N", 0.0, 0.0, 0.5346], ["N", 0.1667, 0.3333, 0.5346], ["N", 0.3333, 0.6667, 0.5346], ["N", 0.3333, 0.1667, 0.5346], ["N", 0.5, 0.5, 0.5346], ["N", 0.6667, 0.8333, 0.5346], ["N", 0.5, 0.0, 0.5346], ["N", 0.6667, 0.3333, 0.5346], ["N", 0.8333, 0.6667, 0.5346], ["N", 0.8333, 0.1667, 0.5346], ["Ga", 0.0, 0.5, 0.4924], ["Ga", 0.1667, 0.8333, 0.4924], ["Ga", 0.0, 0.0, 0.4924], ["Ga", 0.1667, 0.3333, 0.4924], ["Ga", 0.3333, 0.6667, 0.4924], ["Ga", 0.3333, 0.1667, 0.4924], ["Ga", 0.5, 0.5, 0.4924], ["Ga", 0.6667, 0.8333, 0.4924], ["Ga", 0.5, 0.0, 0.4924], ["Ga", 0.6667, 0.3333, 0.4924], ["Ga", 0.8333, 0.6667, 0.4924], ["Ga", 0.8333, 0.1667, 0.4924], ["N", 0.1667, 0.6667, 0.4786], ["N", 0.3333, 1.0, 0.4786], ["N", 0.1667, 0.1667, 0.4786], ["N", 0.3333, 0.5, 0.4786], ["N", 0.5, 0.8333, 0.4786], ["N", 0.5, 0.3333, 0.4786], ["N", 0.6667, 0.6667, 0.4786], ["N", 0.8333, 1.0, 0.4786], ["N", 0.6667, 0.1667, 0.4786], ["N", 0.8333, 0.5, 0.4786], ["N", 0.0, 0.8333, 0.4786], ["N", 1.0, 0.3333, 0.4786], ["Ga", 0.1667, 0.6667, 0.4365], ["Ga", 0.3333, 1.0, 0.4365], ["Ga", 0.1667, 0.1667, 0.4365], ["Ga", 0.3333, 0.5, 0.4365], ["Ga", 0.5, 0.8333, 0.4365], ["Ga", 0.5, 0.3333, 0.4365], ["Ga", 0.6667, 0.6667, 0.4365], ["Ga", 0.8333, 1.0, 0.4365], ["Ga", 0.6667, 0.1667, 0.4365], ["Ga", 0.8333, 0.5, 0.4365], ["Ga", 0.0, 0.8333, 0.4365], ["Ga", 1.0, 0.3333, 0.4365], ["N", 0.0, 0.5, 0.4227], ["N", 0.1667, 0.8333, 0.4227], ["N", 0.0, 0.0, 0.4227], ["N", 0.1667, 0.3333, 0.4227], ["N", 0.3333, 0.6667, 0.4227], ["N", 0.3333, 0.1667, 0.4227], ["N", 0.5, 0.5, 0.4227], ["N", 0.6667, 0.8333, 0.4227], ["N", 0.5, 0.0, 0.4227], ["N", 0.6667, 0.3333, 0.4227], ["N", 0.8333, 0.6667, 0.4227], ["N", 0.8333, 0.1667, 0.4227], ["Ga", 0.0, 0.5, 0.3806], ["Ga", 0.1667, 0.8333, 0.3806], ["Ga", 0.0, 0.0, 0.3806], ["Ga", 0.1667, 0.3333, 0.3806], ["Ga", 0.3333, 0.6667, 0.3806], ["Ga", 0.3333, 0.1667, 0.3806], ["Ga", 0.5, 0.5, 0.3806], ["Ga", 0.6667, 0.8333, 0.3806], ["Ga", 0.5, 0.0, 0.3806], ["Ga", 0.6667, 0.3333, 0.3806], ["Ga", 0.8333, 0.6667, 0.3806], ["Ga", 0.8333, 0.1667, 0.3806], ["N", 0.1667, 0.6667, 0.3668], ["N", 0.3333, 1.0, 0.3668], ["N", 0.1667, 0.1667, 0.3668], ["N", 0.3333, 0.5, 0.3668], ["N", 0.5, 0.8333, 0.3668], ["N", 0.5, 0.3333, 0.3668], ["N", 0.6667, 0.6667, 0.3668], ["N", 0.8333, 1.0, 0.3668], ["N", 0.6667, 0.1667, 0.3668], ["N", 0.8333, 0.5, 0.3668], ["N", 0.0, 0.8333, 0.3668], ["N", 1.0, 0.3333, 0.3668], ["H", 0.3333, 1.0, 0.3448], ["H", 0.1667, 0.1667, 0.3448], ["H", 0.3333, 0.5, 0.3448], ["H", 0.5, 0.8333, 0.3448], ["H", 0.6667, 0.6667, 0.3448], ["H", 0.6667, 0.1667, 0.3448], ["H", 0.8333, 0.5, 0.3448], ["H", 0.0, 0.8333, 0.3448], ["H", 1.0, 0.3333, 0.3448], ["Ga", 0.0047, 0.5096, 0.9975], ["Ga", 0.1795, 0.8439, 0.9998], ["Ga", 0.0038, 0.0041, 0.9995], ["Ga", 0.1697, 0.331, 0.0002], ["Ga", 0.3367, 0.6683, 0.0051], ["Ga", 0.3364, 0.1657, 0.0005], ["Ga", 0.5048, 0.4974, 0.0014], ["Ga", 0.6713, 0.8302, 0.9985], ["Ga", 0.5049, 0.0046, 0.0014], ["Ga", 0.6699, 0.3337, 0.0021], ["Ga", 0.8336, 0.6669, 0.0012], ["Ga", 0.8338, 0.169, 0.9994], ["N", 0.171, 0.6708, 0.0134], ["N", 0.3384, 0.0028, 0.0156], ["N", 0.1705, 0.1669, 0.0146], ["N", 0.3367, 0.5008, 0.0131], ["N", 0.5047, 0.8344, 0.013], ["N", 0.5014, 0.332, 0.0153], ["N", 0.6676, 0.6647, 0.0154], ["N", 0.8345, 0.0015, 0.0129], ["N", 0.6709, 0.1684, 0.0157], ["N", 0.8385, 0.5016, 0.0138], ["N", 0.0053, 0.8353, 0.0124], ["N", 0.0046, 0.3402, 0.0114], ["Ga", 0.1657, 0.667, 0.0562], ["Ga", 0.3339, 0.0007, 0.0566], ["Ga", 0.1672, 0.166, 0.0561], ["Ga", 0.3339, 0.4989, 0.0564], ["Ga", 0.5024, 0.8349, 0.0562], ["Ga", 0.5, 0.3326, 0.0565], ["Ga", 0.6669, 0.6666, 0.0565], ["Ga", 0.8334, 0.0003, 0.0552], ["Ga", 0.6675, 0.167, 0.0567], ["Ga", 0.834, 0.5001, 0.0559], ["Ga", 0.0009, 0.8341, 0.0553], ["Ga", 0.0, 0.3343, 0.0549], ["N", 0.0, 0.5, 0.0697], ["N", 0.1667, 0.8333, 0.0697], ["N", 0.0, 0.0, 0.0697], ["N", 0.1667, 0.3333, 0.0697], ["N", 0.3333, 0.6667, 0.0697], ["N", 0.3333, 0.1667, 0.0697], ["N", 0.5, 0.5, 0.0697], ["N", 0.6667, 0.8333, 0.0697], ["N", 0.5, 0.0, 0.0697], ["N", 0.6667, 0.3333, 0.0697], ["N", 0.8333, 0.6667, 0.0697], ["N", 0.8333, 0.1667, 0.0697], ["Ga", 0.0, 0.5, 0.1119], ["Ga", 0.1667, 0.8333, 0.1119], ["Ga", 0.0, 0.0, 0.1119], ["Ga", 0.1667, 0.3333, 0.1119], ["Ga", 0.3333, 0.6667, 0.1119], ["Ga", 0.3333, 0.1667, 0.1119], ["Ga", 0.5, 0.5, 0.1119], ["Ga", 0.6667, 0.8333, 0.1119], ["Ga", 0.5, 0.0, 0.1119], ["Ga", 0.6667, 0.3333, 0.1119], ["Ga", 0.8333, 0.6667, 0.1119], ["Ga", 0.8333, 0.1667, 0.1119], ["N", 0.1667, 0.6667, 0.1257], ["N", 0.3333, 1.0, 0.1257], ["N", 0.1667, 0.1667, 0.1257], ["N", 0.3333, 0.5, 0.1257], ["N", 0.5, 0.8333, 0.1257], ["N", 0.5, 0.3333, 0.1257], ["N", 0.6667, 0.6667, 0.1257], ["N", 0.8333, 1.0, 0.1257], ["N", 0.6667, 0.1667, 0.1257], ["N", 0.8333, 0.5, 0.1257], ["N", 0.0, 0.8333, 0.1257], ["N", 1.0, 0.3333, 0.1257], ["Ga", 0.1667, 0.6667, 0.1678], ["Ga", 0.3333, 1.0, 0.1678], ["Ga", 0.1667, 0.1667, 0.1678], ["Ga", 0.3333, 0.5, 0.1678], ["Ga", 0.5, 0.8333, 0.1678], ["Ga", 0.5, 0.3333, 0.1678], ["Ga", 0.6667, 0.6667, 0.1678], ["Ga", 0.8333, 1.0, 0.1678], ["Ga", 0.6667, 0.1667, 0.1678], ["Ga", 0.8333, 0.5, 0.1678], ["Ga", 0.0, 0.8333, 0.1678], ["Ga", 1.0, 0.3333, 0.1678], ["N", 0.0, 0.5, 0.1816], ["N", 0.1667, 0.8333, 0.1816], ["N", 0.0, 0.0, 0.1816], ["N", 0.1667, 0.3333, 0.1816], ["N", 0.3333, 0.6667, 0.1816], ["N", 0.3333, 0.1667, 0.1816], ["N", 0.5, 0.5, 0.1816], ["N", 0.6667, 0.8333, 0.1816], ["N", 0.5, 0.0, 0.1816], ["N", 0.6667, 0.3333, 0.1816], ["N", 0.8333, 0.6667, 0.1816], ["N", 0.8333, 0.1667, 0.1816], ["Ga", 0.0, 0.5, 0.2238], ["Ga", 0.1667, 0.8333, 0.2238], ["Ga", 0.0, 0.0, 0.2238], ["Ga", 0.1667, 0.3333, 0.2238], ["Ga", 0.3333, 0.6667, 0.2238], ["Ga", 0.3333, 0.1667, 0.2238], ["Ga", 0.5, 0.5, 0.2238], ["Ga", 0.6667, 0.8333, 0.2238], ["Ga", 0.5, 0.0, 0.2238], ["Ga", 0.6667, 0.3333, 0.2238], ["Ga", 0.8333, 0.6667, 0.2238], ["Ga", 0.8333, 0.1667, 0.2238], ["N", 0.1667, 0.6667, 0.2375], ["N", 0.3333, 1.0, 0.2375], ["N", 0.1667, 0.1667, 0.2375], ["N", 0.3333, 0.5, 0.2375], ["N", 0.5, 0.8333, 0.2375], ["N", 0.5, 0.3333, 0.2375], ["N", 0.6667, 0.6667, 0.2375], ["N", 0.8333, 1.0, 0.2375], ["N", 0.6667, 0.1667, 0.2375], ["N", 0.8333, 0.5, 0.2375], ["N", 0.0, 0.8333, 0.2375], ["N", 1.0, 0.3333, 0.2375], ["H", 0.3333, 1.0, 0.2595], ["H", 0.1667, 0.1667, 0.2595], ["H", 0.3333, 0.5, 0.2595], ["H", 0.5, 0.8333, 0.2595], ["H", 0.6667, 0.6667, 0.2595], ["H", 0.6667, 0.1667, 0.2595], ["H", 0.8333, 0.5, 0.2595], ["H", 0.0, 0.8333, 0.2595], ["H", 1.0, 0.3333, 0.2595], ["O", 0.053, 0.3775, 0.6859], ["Be", 0.0838, 0.5026, 0.8723], ["O", 0.5836, 0.4319, 0.8513], ["O", 0.4477, 0.7887, 0.6729], ["Be", 0.3765, 0.0208, 0.9488], ["Be", 0.248, 0.4278, 0.9397], ["Be", 0.5787, 0.0527, 0.7565], ["O", 0.7946, 0.1754, 0.9615], ["O", 0.0162, 0.9974, 0.6407], ["Be", 0.5053, 0.3089, 0.9542], ["O", 0.5997, 0.6842, 0.7003], ["O", 0.5006, 0.6658, 0.7626], ["Be", 0.622, 0.8255, 0.7662], ["Be", 0.6727, 0.5985, 0.7158], ["Be", 0.3203, 0.4598, 0.6457], ["Be", 0.8912, 0.8785, 0.6557], ["O", 0.1894, 0.3107, 0.9616], ["O", 0.6811, 0.5099, 0.683], ["Be", 0.6861, 0.357, 0.9224], ["Be", 0.523, 0.5398, 0.7696], ["O", 0.6126, 0.0031, 0.8783], ["Be", 0.7105, 0.2409, 0.8008], ["Be", 0.8738, 0.0747, 0.7422], ["Be", 0.4012, 0.2556, 0.6928], ["Be", 0.5461, 0.9268, 0.6572], ["Be", 0.3278, 0.8049, 0.6985], ["Be", 0.5403, 0.651, 0.8982], ["Be", 0.0407, 0.8598, 0.8203], ["O", 0.3676, 0.1637, 0.9614], ["O", 0.6836, 0.0997, 0.8207], ["O", 0.5109, 0.0266, 0.9626], ["Be", 0.3616, 0.6239, 0.922], ["Be", 0.1241, 0.1172, 0.8866], ["Be", 0.6026, 0.3058, 0.8467], ["O", 0.575, 0.9371, 0.7737], ["O", 0.0941, 0.1664, 0.6832], ["Be", 0.5334, 0.5071, 0.6745], ["Be", 0.764, 0.1755, 0.6939], ["O", 0.6548, 0.0641, 0.6759], ["O", 0.4708, 0.0572, 0.7369], ["Be", 0.5717, 0.1104, 0.8962], ["O", 0.8976, 0.1791, 0.8769], ["O", 0.8385, 0.7393, 0.7206], ["O", 0.4125, 0.7734, 0.7232], ["O", 0.0431, 0.6822, 0.7386], ["La", 0.1827, 0.9577, 0.7438], ["O", 0.8195, 0.4941, 0.9171], ["O", 0.5149, 0.6232, 0.8658], ["Be", 0.277, 0.2794, 0.7923], ["O", 0.5256, 0.2175, 0.6882], ["Be", 0.0995, 0.1711, 0.945], ["O", 0.3194, 0.1681, 0.7199], ["Be", 0.8857, 0.5931, 0.9428], ["O", 0.1766, 0.8223, 0.6435], ["Be", 0.4088, 0.1861, 0.9065], ["O", 0.665, 0.9177, 0.6385], ["O", 0.6905, 0.2117, 0.9189], ["La", 0.2133, 0.3358, 0.7248], ["O", 0.373, 0.48, 0.9168], ["O", 0.6609, 0.2979, 0.6449], ["O", 0.1234, 0.1605, 0.7973], ["O", 0.3157, 0.0747, 0.7804], ["O", 0.0123, 0.2902, 0.8219], ["Be", 0.0815, 0.5152, 0.9287], ["O", 0.7165, 0.8656, 0.799], ["O", 0.6156, 0.2992, 0.8128], ["Be", 0.5885, 0.8634, 0.8905], ["O", 0.9424, 0.9205, 0.8255], ["O", 0.6705, 0.7826, 0.9613], ["Be", 0.0844, 0.0718, 0.8285], ["Be", 0.0513, 0.2625, 0.6635], ["O", 0.4134, 0.0482, 0.913], ["Be", 0.1508, 0.1274, 0.6548], ["Be", 0.0267, 0.2502, 0.8536], ["La", 0.8453, 0.5836, 0.7739], ["O", 0.6389, 0.6224, 0.9176], ["La", 0.8739, 0.8638, 0.9245], ["O", 0.6283, 0.5121, 0.7443], ["Be", 0.9712, 0.6218, 0.8424], ["O", 0.99, 0.3534, 0.9247], ["O", 0.5242, 0.3338, 0.9189], ["O", 0.0881, 0.1879, 0.9128], ["O", 0.979, 0.7022, 0.8147], ["O", 0.873, 0.3857, 0.7952], ["Be", 0.013, 0.2087, 0.7952], ["O", 0.0892, 0.5948, 0.8982], ["O", 0.3163, 0.944, 0.6922], ["Be", 0.7783, 0.0355, 0.8778], ["Be", 0.5104, 0.4719, 0.9259], ["O", 0.6087, 0.5366, 0.7989], ["Be", 0.2955, 0.9653, 0.6576], ["O", 0.2192, 0.5439, 0.7452], ["O", 0.4031, 0.3966, 0.6924], ["O", 0.2367, 0.5636, 0.9422], ["O", 0.0105, 0.7439, 0.9237], ["O", 0.2287, 0.8686, 0.9603], ["O", 0.1871, 0.3106, 0.6412], ["O", 0.7484, 0.898, 0.7395], ["Be", 0.4313, 0.0775, 0.7069], ["Be", 0.8202, 0.6299, 0.6684], ["La", 0.5067, 0.2679, 0.7576], ["O", 0.3717, 0.2759, 0.8172], ["La", 0.3422, 0.3788, 0.864], ["La", 0.7181, 0.6869, 0.8451], ["O", 0.2887, 0.1157, 0.6478], ["O", 0.3577, 0.3756, 0.7669], ["Be", 0.9533, 0.693, 0.7134], ["Be", 0.6253, 0.095, 0.8506], ["Be", 0.2996, 0.1055, 0.8115], ["Be", 0.953, 0.4158, 0.669], ["Be", 0.9619, 0.0631, 0.7], ["O", 0.7388, 0.883, 0.8853], ["O", 0.9994, 0.0301, 0.7314], ["Be", 0.7437, 0.824, 0.7074], ["O", 0.8955, 0.1741, 0.6464], ["O", 0.9269, 0.6713, 0.8688], ["O", 0.8068, 0.6492, 0.9618], ["Be", 0.9467, 0.6096, 0.8981], ["Be", 0.5729, 0.1484, 0.6596], ["O", 0.9192, 0.1796, 0.7688], ["O", 0.951, 0.4097, 0.7404], ["Be", 0.6794, 0.3582, 0.6775], ["O", 0.9931, 0.5243, 0.6451], ["O", 0.9267, 0.8401, 0.7726], ["Be", 0.8647, 0.8912, 0.7965], ["O", 0.4798, 0.7491, 0.9087], ["O", 0.5747, 0.1859, 0.8659], ["Be", 0.7768, 0.0272, 0.6596], ["O", 0.0138, 0.0296, 0.9605], ["O", 0.0187, 0.5144, 0.8436], ["Be", 0.0243, 0.2778, 0.8994], ["O", 0.4776, 0.5019, 0.6432], ["Be", 0.8794, 0.8724, 0.7435], ["O", 0.8133, 0.3366, 0.6894], ["O", 0.1877, 0.9844, 0.8309], ["O", 0.2922, 0.1654, 0.8872], ["Be", 0.2992, 0.6719, 0.6639], ["O", 0.4633, 0.0059, 0.643], ["Be", 0.4971, 0.745, 0.7007], ["O", 0.5237, 0.4734, 0.962], ["Be", 0.6667, 0.978, 0.8005], ["Be", 0.374, 0.6635, 0.7471], ["O", 0.1109, 0.1686, 0.8547], ["O", 0.1289, 0.3925, 0.8745], ["O", 0.8701, 0.1599, 0.7135], ["Be", 0.0882, 0.5564, 0.7392], ["O", 0.6912, 0.2086, 0.7658], ["O", 0.9608, 0.6735, 0.6822], ["Be", 0.9374, 0.3347, 0.7115], ["Be", 0.8422, 0.2531, 0.9324], ["Be", 0.0862, 0.6808, 0.6638], ["O", 0.0409, 0.9536, 0.8898], ["O", 0.8202, 0.7244, 0.6439], ["Be", 0.5448, 0.3972, 0.8169], ["Be", 0.9728, 0.4024, 0.8197], ["O", 0.0171, 0.5809, 0.959], ["O", 0.1962, 0.6729, 0.6848], ["O", 0.6479, 0.312, 0.9625], ["Be", 0.6462, 0.1627, 0.9531], ["O", 0.8346, 0.9349, 0.6818], ["Be", 0.1074, 0.7407, 0.9468], ["Be", 0.6586, 0.6379, 0.9525], ["O", 0.2864, 0.5786, 0.6393], ["La", 0.193, 0.8996, 0.8826], ["Be", 0.8674, 0.2963, 0.7655]]}, "structure_after_r2scan": {"lattice_angstrom": [[9.567, 5.524, 0.0], [-9.567, 5.524, 0.0], [0.0, 0.0, 46.429]], "sites_fractional": [["Ga", 0.9979, 0.5036, 0.6061], ["Ga", 0.1652, 0.8302, 0.6042], ["Ga", 0.0015, 0.9975, 0.6014], ["Ga", 0.1636, 0.3283, 0.6015], ["Ga", 0.3255, 0.6544, 0.6024], ["Ga", 0.3272, 0.1601, 0.6068], ["Ga", 0.5013, 0.5, 0.6031], ["Ga", 0.6628, 0.8409, 0.6037], ["Ga", 0.4939, 0.9993, 0.6027], ["Ga", 0.666, 0.3296, 0.6058], ["Ga", 0.8304, 0.6749, 0.605], ["Ga", 0.8399, 0.1652, 0.6069], ["N", 0.1632, 0.6634, 0.5901], ["N", 0.3286, 0.9994, 0.5897], ["N", 0.1676, 0.1642, 0.5892], ["N", 0.3327, 0.4934, 0.5884], ["N", 0.4899, 0.8284, 0.5904], ["N", 0.4973, 0.328, 0.5921], ["N", 0.6636, 0.6717, 0.5907], ["N", 0.8354, 0.001, 0.5896], ["N", 0.6702, 0.1638, 0.5917], ["N", 0.8282, 0.5029, 0.5923], ["N", 0.9994, 0.8293, 0.5896], ["N", 0.9983, 0.3362, 0.5914], ["Ga", 0.1658, 0.6662, 0.5485], ["Ga", 0.3321, 0.0003, 0.5483], ["Ga", 0.1678, 0.1664, 0.5479], ["Ga", 0.3336, 0.4992, 0.5474], ["Ga", 0.4984, 0.8326, 0.5483], ["Ga", 0.499, 0.3316, 0.5494], ["Ga", 0.6666, 0.6677, 0.5485], ["Ga", 0.8337, 0.0009, 0.5482], ["Ga", 0.6682, 0.1667, 0.5492], ["Ga", 0.8326, 0.5006, 0.5495], ["Ga", 0.0, 0.8322, 0.5481], ["Ga", 0.999, 0.3339, 0.549], ["N", 0.0, 0.5, 0.5346], ["N", 0.1667, 0.8333, 0.5346], ["N", 0.0, 0.0, 0.5346], ["N", 0.1667, 0.3333, 0.5346], ["N", 0.3333, 0.6667, 0.5346], ["N", 0.3333, 0.1667, 0.5346], ["N", 0.5, 0.5, 0.5346], ["N", 0.6667, 0.8333, 0.5346], ["N", 0.5, 0.0, 0.5346], ["N", 0.6667, 0.3333, 0.5346], ["N", 0.8333, 0.6667, 0.5346], ["N", 0.8333, 0.1667, 0.5346], ["Ga", 0.0, 0.5, 0.4924], ["Ga", 0.1667, 0.8333, 0.4924], ["Ga", 0.0, 0.0, 0.4924], ["Ga", 0.1667, 0.3333, 0.4924], ["Ga", 0.3333, 0.6667, 0.4924], ["Ga", 0.3333, 0.1667, 0.4924], ["Ga", 0.5, 0.5, 0.4924], ["Ga", 0.6667, 0.8333, 0.4924], ["Ga", 0.5, 0.0, 0.4924], ["Ga", 0.6667, 0.3333, 0.4924], ["Ga", 0.8333, 0.6667, 0.4924], ["Ga", 0.8333, 0.1667, 0.4924], ["N", 0.1667, 0.6667, 0.4786], ["N", 0.3333, 1.0, 0.4786], ["N", 0.1667, 0.1667, 0.4786], ["N", 0.3333, 0.5, 0.4786], ["N", 0.5, 0.8333, 0.4786], ["N", 0.5, 0.3333, 0.4786], ["N", 0.6667, 0.6667, 0.4786], ["N", 0.8333, 1.0, 0.4786], ["N", 0.6667, 0.1667, 0.4786], ["N", 0.8333, 0.5, 0.4786], ["N", 0.0, 0.8333, 0.4786], ["N", 1.0, 0.3333, 0.4786], ["Ga", 0.1667, 0.6667, 0.4365], ["Ga", 0.3333, 1.0, 0.4365], ["Ga", 0.1667, 0.1667, 0.4365], ["Ga", 0.3333, 0.5, 0.4365], ["Ga", 0.5, 0.8333, 0.4365], ["Ga", 0.5, 0.3333, 0.4365], ["Ga", 0.6667, 0.6667, 0.4365], ["Ga", 0.8333, 1.0, 0.4365], ["Ga", 0.6667, 0.1667, 0.4365], ["Ga", 0.8333, 0.5, 0.4365], ["Ga", 0.0, 0.8333, 0.4365], ["Ga", 1.0, 0.3333, 0.4365], ["N", 0.0, 0.5, 0.4227], ["N", 0.1667, 0.8333, 0.4227], ["N", 0.0, 0.0, 0.4227], ["N", 0.1667, 0.3333, 0.4227], ["N", 0.3333, 0.6667, 0.4227], ["N", 0.3333, 0.1667, 0.4227], ["N", 0.5, 0.5, 0.4227], ["N", 0.6667, 0.8333, 0.4227], ["N", 0.5, 0.0, 0.4227], ["N", 0.6667, 0.3333, 0.4227], ["N", 0.8333, 0.6667, 0.4227], ["N", 0.8333, 0.1667, 0.4227], ["Ga", 0.0, 0.5, 0.3806], ["Ga", 0.1667, 0.8333, 0.3806], ["Ga", 0.0, 0.0, 0.3806], ["Ga", 0.1667, 0.3333, 0.3806], ["Ga", 0.3333, 0.6667, 0.3806], ["Ga", 0.3333, 0.1667, 0.3806], ["Ga", 0.5, 0.5, 0.3806], ["Ga", 0.6667, 0.8333, 0.3806], ["Ga", 0.5, 0.0, 0.3806], ["Ga", 0.6667, 0.3333, 0.3806], ["Ga", 0.8333, 0.6667, 0.3806], ["Ga", 0.8333, 0.1667, 0.3806], ["N", 0.1667, 0.6667, 0.3668], ["N", 0.3333, 1.0, 0.3668], ["N", 0.1667, 0.1667, 0.3668], ["N", 0.3333, 0.5, 0.3668], ["N", 0.5, 0.8333, 0.3668], ["N", 0.5, 0.3333, 0.3668], ["N", 0.6667, 0.6667, 0.3668], ["N", 0.8333, 1.0, 0.3668], ["N", 0.6667, 0.1667, 0.3668], ["N", 0.8333, 0.5, 0.3668], ["N", 0.0, 0.8333, 0.3668], ["N", 1.0, 0.3333, 0.3668], ["H", 0.3333, 1.0, 0.3448], ["H", 0.1667, 0.1667, 0.3448], ["H", 0.3333, 0.5, 0.3448], ["H", 0.5, 0.8333, 0.3448], ["H", 0.6667, 0.6667, 0.3448], ["H", 0.6667, 0.1667, 0.3448], ["H", 0.8333, 0.5, 0.3448], ["H", 0.0, 0.8333, 0.3448], ["H", 1.0, 0.3333, 0.3448], ["Ga", 0.0034, 0.5109, 0.9974], ["Ga", 0.1785, 0.8443, 0.9997], ["Ga", 0.0025, 0.0046, 0.9994], ["Ga", 0.1685, 0.3312, 0.9999], ["Ga", 0.3347, 0.6678, 0.0039], ["Ga", 0.335, 0.166, 0.0003], ["Ga", 0.5035, 0.4982, 0.0014], ["Ga", 0.6693, 0.8305, 0.9986], ["Ga", 0.5033, 0.0042, 0.0011], ["Ga", 0.6684, 0.3339, 0.0021], ["Ga", 0.8317, 0.6673, 0.001], ["Ga", 0.8321, 0.1688, 0.9991], ["N", 0.1701, 0.6714, 0.0133], ["N", 0.3377, 0.0035, 0.0155], ["N", 0.1696, 0.1675, 0.0145], ["N", 0.3353, 0.5011, 0.013], ["N", 0.5025, 0.8341, 0.0129], ["N", 0.5002, 0.3326, 0.0152], ["N", 0.6663, 0.6651, 0.0155], ["N", 0.8333, 0.0018, 0.013], ["N", 0.6695, 0.1684, 0.0155], ["N", 0.8372, 0.5021, 0.0138], ["N", 0.0043, 0.8358, 0.0124], ["N", 0.0034, 0.3405, 0.0113], ["Ga", 0.1658, 0.6672, 0.056], ["Ga", 0.3339, 0.0008, 0.0565], ["Ga", 0.1672, 0.1662, 0.056], ["Ga", 0.3337, 0.4992, 0.0562], ["Ga", 0.5018, 0.8346, 0.0559], ["Ga", 0.4997, 0.3326, 0.0564], ["Ga", 0.6667, 0.6667, 0.0565], ["Ga", 0.8332, 0.0004, 0.0552], ["Ga", 0.6672, 0.1669, 0.0565], ["Ga", 0.8339, 0.5002, 0.0558], ["Ga", 0.0007, 0.8342, 0.0552], ["Ga", 0.9998, 0.3344, 0.0547], ["N", 0.0, 0.5, 0.0697], ["N", 0.1667, 0.8333, 0.0697], ["N", 0.0, 0.0, 0.0697], ["N", 0.1667, 0.3333, 0.0697], ["N", 0.3333, 0.6667, 0.0697], ["N", 0.3333, 0.1667, 0.0697], ["N", 0.5, 0.5, 0.0697], ["N", 0.6667, 0.8333, 0.0697], ["N", 0.5, 0.0, 0.0697], ["N", 0.6667, 0.3333, 0.0697], ["N", 0.8333, 0.6667, 0.0697], ["N", 0.8333, 0.1667, 0.0697], ["Ga", 0.0, 0.5, 0.1119], ["Ga", 0.1667, 0.8333, 0.1119], ["Ga", 0.0, 0.0, 0.1119], ["Ga", 0.1667, 0.3333, 0.1119], ["Ga", 0.3333, 0.6667, 0.1119], ["Ga", 0.3333, 0.1667, 0.1119], ["Ga", 0.5, 0.5, 0.1119], ["Ga", 0.6667, 0.8333, 0.1119], ["Ga", 0.5, 0.0, 0.1119], ["Ga", 0.6667, 0.3333, 0.1119], ["Ga", 0.8333, 0.6667, 0.1119], ["Ga", 0.8333, 0.1667, 0.1119], ["N", 0.1667, 0.6667, 0.1257], ["N", 0.3333, 1.0, 0.1257], ["N", 0.1667, 0.1667, 0.1257], ["N", 0.3333, 0.5, 0.1257], ["N", 0.5, 0.8333, 0.1257], ["N", 0.5, 0.3333, 0.1257], ["N", 0.6667, 0.6667, 0.1257], ["N", 0.8333, 1.0, 0.1257], ["N", 0.6667, 0.1667, 0.1257], ["N", 0.8333, 0.5, 0.1257], ["N", 0.0, 0.8333, 0.1257], ["N", 1.0, 0.3333, 0.1257], ["Ga", 0.1667, 0.6667, 0.1678], ["Ga", 0.3333, 1.0, 0.1678], ["Ga", 0.1667, 0.1667, 0.1678], ["Ga", 0.3333, 0.5, 0.1678], ["Ga", 0.5, 0.8333, 0.1678], ["Ga", 0.5, 0.3333, 0.1678], ["Ga", 0.6667, 0.6667, 0.1678], ["Ga", 0.8333, 1.0, 0.1678], ["Ga", 0.6667, 0.1667, 0.1678], ["Ga", 0.8333, 0.5, 0.1678], ["Ga", 0.0, 0.8333, 0.1678], ["Ga", 1.0, 0.3333, 0.1678], ["N", 0.0, 0.5, 0.1816], ["N", 0.1667, 0.8333, 0.1816], ["N", 0.0, 0.0, 0.1816], ["N", 0.1667, 0.3333, 0.1816], ["N", 0.3333, 0.6667, 0.1816], ["N", 0.3333, 0.1667, 0.1816], ["N", 0.5, 0.5, 0.1816], ["N", 0.6667, 0.8333, 0.1816], ["N", 0.5, 0.0, 0.1816], ["N", 0.6667, 0.3333, 0.1816], ["N", 0.8333, 0.6667, 0.1816], ["N", 0.8333, 0.1667, 0.1816], ["Ga", 0.0, 0.5, 0.2238], ["Ga", 0.1667, 0.8333, 0.2238], ["Ga", 0.0, 0.0, 0.2238], ["Ga", 0.1667, 0.3333, 0.2238], ["Ga", 0.3333, 0.6667, 0.2238], ["Ga", 0.3333, 0.1667, 0.2238], ["Ga", 0.5, 0.5, 0.2238], ["Ga", 0.6667, 0.8333, 0.2238], ["Ga", 0.5, 0.0, 0.2238], ["Ga", 0.6667, 0.3333, 0.2238], ["Ga", 0.8333, 0.6667, 0.2238], ["Ga", 0.8333, 0.1667, 0.2238], ["N", 0.1667, 0.6667, 0.2375], ["N", 0.3333, 1.0, 0.2375], ["N", 0.1667, 0.1667, 0.2375], ["N", 0.3333, 0.5, 0.2375], ["N", 0.5, 0.8333, 0.2375], ["N", 0.5, 0.3333, 0.2375], ["N", 0.6667, 0.6667, 0.2375], ["N", 0.8333, 1.0, 0.2375], ["N", 0.6667, 0.1667, 0.2375], ["N", 0.8333, 0.5, 0.2375], ["N", 0.0, 0.8333, 0.2375], ["N", 1.0, 0.3333, 0.2375], ["H", 0.3333, 1.0, 0.2595], ["H", 0.1667, 0.1667, 0.2595], ["H", 0.3333, 0.5, 0.2595], ["H", 0.5, 0.8333, 0.2595], ["H", 0.6667, 0.6667, 0.2595], ["H", 0.6667, 0.1667, 0.2595], ["H", 0.8333, 0.5, 0.2595], ["H", 0.0, 0.8333, 0.2595], ["H", 1.0, 0.3333, 0.2595], ["O", 0.0504, 0.38, 0.6859], ["Be", 0.0802, 0.5075, 0.8731], ["O", 0.5797, 0.4371, 0.8517], ["O", 0.4459, 0.7931, 0.6727], ["Be", 0.3735, 0.0222, 0.9487], ["Be", 0.2489, 0.4341, 0.9401], ["Be", 0.5796, 0.0615, 0.757], ["O", 0.791, 0.173, 0.9611], ["O", 0.013, 0.9991, 0.6407], ["Be", 0.5031, 0.311, 0.9544], ["O", 0.5993, 0.6935, 0.7012], ["O", 0.4992, 0.6737, 0.7633], ["Be", 0.6201, 0.8327, 0.7669], ["Be", 0.6675, 0.6064, 0.7168], ["Be", 0.319, 0.4602, 0.6463], ["Be", 0.8886, 0.8808, 0.6559], ["O", 0.1892, 0.3134, 0.9612], ["O", 0.6788, 0.5129, 0.6825], ["Be", 0.6828, 0.3588, 0.9219], ["Be", 0.5169, 0.5449, 0.7703], ["O", 0.6072, 0.0056, 0.8778], ["Be", 0.7117, 0.2499, 0.8011], ["Be", 0.8715, 0.0801, 0.7425], ["Be", 0.4009, 0.2632, 0.6953], ["Be", 0.545, 0.9311, 0.6571], ["Be", 0.3262, 0.8086, 0.6986], ["Be", 0.5254, 0.6472, 0.8991], ["Be", 0.0341, 0.8637, 0.8207], ["O", 0.3653, 0.165, 0.9611], ["O", 0.6818, 0.1079, 0.8208], ["O", 0.5077, 0.0268, 0.9623], ["Be", 0.3572, 0.6343, 0.9232], ["Be", 0.1199, 0.1201, 0.8869], ["Be", 0.6024, 0.3133, 0.847], ["O", 0.5719, 0.9439, 0.774], ["O", 0.0928, 0.168, 0.6832], ["Be", 0.5315, 0.5026, 0.6731], ["Be", 0.7598, 0.1792, 0.6944], ["O", 0.6496, 0.0684, 0.6763], ["O", 0.4725, 0.0645, 0.7368], ["Be", 0.5679, 0.1133, 0.8961], ["O", 0.8919, 0.1851, 0.8768], ["O", 0.8354, 0.7425, 0.7213], ["O", 0.4126, 0.7807, 0.7232], ["O", 0.0398, 0.6862, 0.7388], ["La", 0.1852, 0.9642, 0.7429], ["O", 0.8154, 0.4962, 0.9172], ["O", 0.5074, 0.6291, 0.8662], ["Be", 0.2746, 0.2864, 0.793], ["O", 0.5214, 0.2227, 0.6886], ["Be", 0.0961, 0.1735, 0.945], ["O", 0.316, 0.184, 0.7224], ["Be", 0.8812, 0.5968, 0.9427], ["O", 0.1771, 0.8242, 0.6434], ["Be", 0.4033, 0.189, 0.9071], ["O", 0.6646, 0.9223, 0.6386], ["O", 0.6871, 0.2135, 0.919], ["La", 0.2151, 0.3472, 0.7253], ["O", 0.3719, 0.4881, 0.9167], ["O", 0.6574, 0.3004, 0.6448], ["O", 0.1216, 0.1669, 0.7981], ["O", 0.3116, 0.0743, 0.7809], ["O", 0.0109, 0.297, 0.8223], ["Be", 0.0767, 0.5185, 0.9297], ["O", 0.7128, 0.873, 0.7998], ["O", 0.6171, 0.309, 0.8131], ["Be", 0.5838, 0.8648, 0.8898], ["O", 0.9383, 0.9272, 0.8261], ["O", 0.6627, 0.7826, 0.9614], ["Be", 0.0808, 0.0765, 0.8292], ["Be", 0.0495, 0.2643, 0.6639], ["O", 0.4097, 0.0515, 0.9129], ["Be", 0.1495, 0.1296, 0.6545], ["Be", 0.023, 0.2557, 0.854], ["La", 0.8406, 0.5908, 0.7739], ["O", 0.6333, 0.6255, 0.9175], ["La", 0.8695, 0.8697, 0.9244], ["O", 0.6216, 0.5154, 0.7444], ["Be", 0.965, 0.6253, 0.8431], ["O", 0.9866, 0.3572, 0.9251], ["O", 0.5211, 0.3365, 0.9192], ["O", 0.0775, 0.186, 0.913], ["O", 0.9689, 0.7053, 0.8158], ["O", 0.8739, 0.3933, 0.7954], ["Be", 0.011, 0.2145, 0.7957], ["O", 0.0873, 0.5999, 0.8992], ["O", 0.3185, 0.9504, 0.692], ["Be", 0.774, 0.0405, 0.8777], ["Be", 0.5075, 0.4746, 0.926], ["O", 0.6059, 0.5433, 0.7993], ["Be", 0.2945, 0.9696, 0.6571], ["O", 0.2188, 0.5546, 0.7458], ["O", 0.4004, 0.4021, 0.6914], ["O", 0.2347, 0.5679, 0.9439], ["O", 0.0038, 0.746, 0.9244], ["O", 0.2259, 0.8699, 0.9602], ["O", 0.1851, 0.3116, 0.6412], ["O", 0.7473, 0.9042, 0.7402], ["Be", 0.4429, 0.0787, 0.7061], ["Be", 0.8181, 0.634, 0.6685], ["La", 0.5037, 0.2732, 0.7593], ["O", 0.3707, 0.2791, 0.817], ["La", 0.3375, 0.383, 0.8636], ["La", 0.7132, 0.6918, 0.8458], ["O", 0.2844, 0.1141, 0.6468], ["O", 0.3548, 0.3871, 0.7683], ["Be", 0.9504, 0.6975, 0.7139], ["Be", 0.625, 0.1033, 0.8506], ["Be", 0.2943, 0.1076, 0.8116], ["Be", 0.9513, 0.4199, 0.6693], ["Be", 0.9632, 0.0643, 0.7001], ["O", 0.7361, 0.8887, 0.8851], ["O", 0.9969, 0.032, 0.7314], ["Be", 0.742, 0.8309, 0.7082], ["O", 0.8934, 0.1768, 0.6466], ["O", 0.9202, 0.6733, 0.8696], ["O", 0.8012, 0.6503, 0.9619], ["Be", 0.9425, 0.6131, 0.8985], ["Be", 0.5709, 0.1517, 0.6591], ["O", 0.9181, 0.1853, 0.7691], ["O", 0.9502, 0.4146, 0.7403], ["Be", 0.6769, 0.3619, 0.6775], ["O", 0.9909, 0.5275, 0.6452], ["O", 0.9207, 0.8437, 0.7736], ["Be", 0.8601, 0.8975, 0.7974], ["O", 0.4739, 0.7555, 0.9089], ["O", 0.5751, 0.1938, 0.8662], ["Be", 0.7769, 0.0304, 0.6598], ["O", 0.0108, 0.0321, 0.9606], ["O", 0.0161, 0.5205, 0.8444], ["Be", 0.0195, 0.281, 0.8997], ["O", 0.4761, 0.5025, 0.6423], ["Be", 0.8777, 0.8772, 0.7442], ["O", 0.8104, 0.3406, 0.6894], ["O", 0.1824, 0.9881, 0.8311], ["O", 0.2876, 0.1711, 0.888], ["Be", 0.2975, 0.6748, 0.664], ["O", 0.463, 0.0098, 0.6425], ["Be", 0.4973, 0.7529, 0.7009], ["O", 0.5203, 0.4745, 0.9619], ["Be", 0.6625, 0.9845, 0.8011], ["Be", 0.3736, 0.6728, 0.7477], ["O", 0.1066, 0.1731, 0.8553], ["O", 0.1251, 0.3971, 0.8754], ["O", 0.8654, 0.1641, 0.714], ["Be", 0.086, 0.5633, 0.7397], ["O", 0.6911, 0.2164, 0.7663], ["O", 0.9596, 0.6803, 0.6824], ["Be", 0.935, 0.3376, 0.7117], ["Be", 0.8389, 0.2552, 0.9325], ["Be", 0.0851, 0.6855, 0.6641], ["O", 0.0372, 0.9563, 0.8896], ["O", 0.818, 0.7271, 0.6437], ["Be", 0.5437, 0.4046, 0.8174], ["Be", 0.9718, 0.4097, 0.8202], ["O", 0.013, 0.5829, 0.959], ["O", 0.1949, 0.6767, 0.685], ["O", 0.6446, 0.3117, 0.9627], ["Be", 0.643, 0.1634, 0.9531], ["O", 0.8333, 0.939, 0.6821], ["Be", 0.1028, 0.7433, 0.9468], ["Be", 0.6543, 0.6404, 0.9524], ["O", 0.2864, 0.5805, 0.6397], ["La", 0.1898, 0.9024, 0.8825], ["Be", 0.8677, 0.3034, 0.7659]]}, "definitions": "The barrier for holes is the channel's valence edge less the insulator's, and that for electrons is the insulator's conduction edge less the channel's. By our own rule, the glass's valence edge passes over one filled level for every 20 anions, which in oxides usually puts it 0.2 to 0.7 eV under the highest, and with nitrogen can put it further. Its conduction edge passes over up to as many empty levels that are spread over fewer than ten atoms.", "run_times": ["r²SCAN and HSE06 on the channel's crystal (4 atoms): 11 s on 16 vCPUs (Intel Xeon).", "melt, quench and vibrations of the glass with PET-MAD, 6 runs (133 atoms): 3,466 to 3,728 s each on 4 vCPUs (AMD EPYC).", "r²SCAN relaxation of the glass in the DFT code, 6 runs (133 atoms): 137 to 280 s each on 16 vCPUs (Intel Xeon).", "levels of the glass in the DFT code, once with HSE06 and twice with dielectric-dependent PBE0, 6 runs (133 atoms): 236 to 399 s each on 16 vCPUs (Intel Xeon).", "melt and quench of the insulator on the channel with PET-MAD, 10 runs (333 atoms): 1,133 to 2,288 s each on 16 vCPUs (AMD EPYC, Intel Xeon).", "r²SCAN relaxation of the stack in the DFT code, 10 runs (423 atoms): 355 to 761 s each on 16 vCPUs (Intel Xeon)."]}